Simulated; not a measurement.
{"formula": "SrAs2O6", "space_group": "P-31m", "property": "shifts of the vibrations at Γ with pressure", "method": {"name": "harmonic modes at Γ, from force constants by perturbation theory in r²SCAN, in cells with 2% less and more volume, with the shape and atoms relaxed", "program": "The DFT code, with our own scripts for the modes and their slopes", "known_error": "In our tests on 14 insulators without moments, half of 62 measured slopes, all under 10 cm⁻¹ per GPa, were met within 0.4, and nine in ten within 1.1."}, "notes": ["A Grüneisen parameter is −d ln ν/d ln V, and a slope is that times the frequency over the bulk modulus, both at zero pressure and 0 K.", "In our tests, two codes' Grüneisen parameters differed by up to 0.15 for lines above 170 cm⁻¹, and mostly by up to 0.4 for those from 90 to 150, and none under 90 was compared. For a line near 90 cm⁻¹ that pressure softens fast, they were −5.9 and −4.4.", "Polar modes are taken at their transverse frequencies.", "The remaining notes are on the crystal's structure and ground state.", "The gap in r²SCAN is typically 20 to 30% too narrow, by our tests."], "structure": {"cell": {"a": 4.871, "c": 5.461}, "sites": [["Sr", "1a", 0, 0, 0], ["As", "2d", "1/3", "2/3", 0.5], ["O", "6k", 0.3829, 0, 0.31]], "relaxed_in": "r²SCAN", "starting_structure": "a calculated one from the Materials Project"}, "values": {"highest_mode_slope_cm-1_per_GPa": 5.0, "highest_mode_gruneisen_parameter": 0.77, "least_gruneisen_parameter_of_modes_from_50_cm-1": 0.22, "modes": [{"frequency_cm-1": 128, "symmetry": "Eu", "allowed_in": "infrared", "gruneisen_parameter": 2.9, "slope_cm-1_per_GPa": 3.1, "kinetic_energy_and_motion": "Sr 73%, As 15%"}, {"frequency_cm-1": 166, "symmetry": "A2u", "allowed_in": "infrared", "gruneisen_parameter": 1.7, "slope_cm-1_per_GPa": 2.4, "kinetic_energy_and_motion": "Sr 65%, O 26%"}, {"frequency_cm-1": 212, "symmetry": "A2g", "allowed_in": "neither Raman nor infrared", "gruneisen_parameter": 0.4, "slope_cm-1_per_GPa": 0.7, "kinetic_energy_and_motion": "As 97%"}, {"frequency_cm-1": 259, "symmetry": "Eg", "allowed_in": "Raman", "gruneisen_parameter": 0.22, "slope_cm-1_per_GPa": 0.5, "kinetic_energy_and_motion": "O 100%"}, {"frequency_cm-1": 331, "symmetry": "A2u", "allowed_in": "infrared", "gruneisen_parameter": 1.2, "slope_cm-1_per_GPa": 3.4, "kinetic_energy_and_motion": "O 85%"}, {"frequency_cm-1": 352, "symmetry": "Eu", "allowed_in": "infrared", "gruneisen_parameter": 0.41, "slope_cm-1_per_GPa": 1.2, "kinetic_energy_and_motion": "O 77%, As 23%"}, {"frequency_cm-1": 360, "symmetry": "A1g", "allowed_in": "Raman", "gruneisen_parameter": 0.41, "slope_cm-1_per_GPa": 1.2, "kinetic_energy_and_motion": "O 100%"}, {"frequency_cm-1": 408, "symmetry": "Eg", "allowed_in": "Raman", "gruneisen_parameter": 0.69, "slope_cm-1_per_GPa": 2.4, "kinetic_energy_and_motion": "As 93%"}, {"frequency_cm-1": 506, "symmetry": "Eg", "allowed_in": "Raman", "gruneisen_parameter": 0.87, "slope_cm-1_per_GPa": 3.7, "kinetic_energy_and_motion": "O 95%; stretches As–O"}, {"frequency_cm-1": 521, "symmetry": "Eu", "allowed_in": "infrared", "gruneisen_parameter": 1.15, "slope_cm-1_per_GPa": 5.1, "kinetic_energy_and_motion": "O 83%, As 16%; stretches As–O"}, {"frequency_cm-1": 593, "symmetry": "Eu", "allowed_in": "infrared", "gruneisen_parameter": 0.92, "slope_cm-1_per_GPa": 4.7, "kinetic_energy_and_motion": "O 100%; stretches As–O"}, {"frequency_cm-1": 641, "symmetry": "A2g", "allowed_in": "neither Raman nor infrared", "gruneisen_parameter": 0.97, "slope_cm-1_per_GPa": 5.3, "kinetic_energy_and_motion": "O 97%; stretches As–O"}, {"frequency_cm-1": 669, "symmetry": "A2u", "allowed_in": "infrared", "gruneisen_parameter": 0.58, "slope_cm-1_per_GPa": 3.3, "kinetic_energy_and_motion": "O 61%, As 39%; stretches As–O"}, {"frequency_cm-1": 696, "symmetry": "A1u", "allowed_in": "neither Raman nor infrared", "gruneisen_parameter": 0.82, "slope_cm-1_per_GPa": 4.9, "kinetic_energy_and_motion": "O 100%; stretches As–O"}, {"frequency_cm-1": 746, "symmetry": "A1g", "allowed_in": "Raman", "gruneisen_parameter": 0.71, "slope_cm-1_per_GPa": 4.5, "kinetic_energy_and_motion": "O 100%; stretches As–O"}, {"frequency_cm-1": 756, "symmetry": "Eg", "allowed_in": "Raman", "gruneisen_parameter": 0.77, "slope_cm-1_per_GPa": 5.0, "kinetic_energy_and_motion": "O 98%; stretches As–O"}], "bulk_modulus_GPa": 117, "percent_change_of_axes_for_1_percent_of_volume": {"a": 0.2, "c": 0.59}}, "ground_state": {"method": "r²SCAN", "program": "dft", "energy_above_hull_meV_per_atom": 0, "magnetic_order": "none"}, "notes_on_the_results": {"notes": ["A separate calculation of its harmonic spectrum, by frozen waves, found no imaginary mode at its own wavevectors."]}, "run_times": {"this_property": ["r²SCAN relaxation in a fixed cell, 5 runs (9 atoms, 448 k-points): from 4 s (1 step) to 8 s (4 steps) on 16 vCPUs (AMD EPYC), summing to 28 s.", "r²SCAN DFPT Γ-point phonons with their ground state, 3 runs (9 atoms, 96 k-points): 8 to 13 s each on 16 vCPUs (AMD EPYC), summing to 33 s.", "Together these used 16 vCPU-minutes."]}}